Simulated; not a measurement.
{"formula": "Ni5AsSe2", "space_group": "I4/mmm", "property": "orbital make-up of the electronic states", "method": {"name": "r²SCAN+rVV10, with Löwdin's projections of the states", "program": "our DFT code", "known_error": "In our tests on 61 crystals, our DFT code and VASP agreed within 0.05 eV on a centre and 1 point on a share nine times in ten, but another choice of orbitals often changes a share by 10 to 60% of itself, and typically moves a centre by 0.1 eV, or by 0.3 for an early metal's d and 0.7 for a metal's p."}, "notes": ["Our DFT code projects the states on free atoms' orbitals, made orthogonal by Löwdin's method, and our own script averages over energy, so counts and shares are approximate.", "A shell's centre is the mean energy of the middle 80% of its filled states, over all its element's atoms, and its marks are the means around their 10% and 90% points. Its count includes its share of the bonds, so a formally empty shell has one too.", "Energies are from the Fermi level, and states are counted down to −12 eV, or −17 for As 4s, As 4p and Se 4p. A shell may have gaps between its marks, so its centre is a mean and needn't be a level. Weight in a distant band can pull a mark far out, and the centre too.", "Densities of states are of both spins, and are converged to about 5%, except beside narrow peaks and in dips. Those at the Fermi level are averaged over about 0.1 eV, so beside a steep edge they take in its tail.", "The rest of the states lies in shells that aren't named, such as most elements' outer s, or in no orbital, as between the atoms. Most metals' empty p shells aren't projected on, so their neighbours' counts and shares take in part of that weight.", "These states are calculated without spin–orbit coupling, which would split Se 4p."], "caution": "The crystal's structure or ground state is in some doubt; see the notes after the results.", "values": {"filled_shells": {"Ni 3d": {"electrons_per_atom": 8.8, "centre_eV": -2.29, "lower_mark_eV": -4.5, "upper_mark_eV": -1.0}, "As 4s": {"electrons_per_atom": 1.7, "centre_eV": -13.07, "lower_mark_eV": -14.0, "upper_mark_eV": -6.7}, "As 4p": {"electrons_per_atom": 3.8, "centre_eV": -6.02, "lower_mark_eV": -7.8, "upper_mark_eV": -3.0}, "Se 4p": {"electrons_per_atom": 4.4, "centre_eV": -4.3, "lower_mark_eV": -6.3, "upper_mark_eV": -1.2}}, "states_at_the_fermi_level_per_eV_per_atom": 0.71, "mean_states_per_eV_per_atom_in_ranges_from_the_fermi_level": {"−1.5 to 0 eV": 1.13, "−0.3 to 0 eV": 0.68, "0 to 0.3 eV": 0.78, "0 to 1.5 eV": 0.54}, "shares_at_the_fermi_level_percent": {"Ni 3d": 72, "Se 4p": 17, "As 4p": 7, "As 4s": 1, "the rest": 4}, "states_at_the_fermi_level_per_eV_per_atom_of_its_element": {"Ni 3d": 0.81, "As 4s": 0.033, "As 4p": 0.4, "Se 4p": 0.48}}, "structure": {"cell": {"a": 3.619, "c": 17.586}, "sites": [["Ni", "2a", 0, 0, 0], ["Ni", "8g", 0, 0.5, 0.0965], ["As", "2b", 0, 0, 0.5], ["Se", "4e", 0, 0, 0.1789]], "relaxed_in": "r²SCAN+rVV10", "starting_structure": "a calculated one from the Alexandria database"}, "ground_state": {"method": "r²SCAN+rVV10", "program": "our DFT code", "energy_above_hull_meV_per_atom": 23, "magnetic_order": "ferromagnetic", "kind_of_order_is_decided_in_this_method": false}, "notes_on_the_results": {"notes": ["Within 1.5 eV of the Fermi level the density of states, per eV and atom and averaged over about 0.1 eV, is highest (3.20) at −1.40 eV. It stays above half of that from −2.08 to −1.23 eV, which reaches beyond those 1.5 eV. Within 1.5 eV of the Fermi level it is lowest (0.16) at the upper end of that range.", "The remaining notes are on the crystal's structure and ground state.", "The magnetic order is undecided, since the lowest states are too close to rank with confidence. DFT often gives a metal weak moments that the real one lacks, so this one's may not be real."]}, "run_times": {"this_property": ["Our DFT code, r²SCAN+rVV10 single point with density of states (8 atoms, 10×10×10 k-mesh, 19×19×19 k-mesh for the density of states, spin-polarised): 73 s on 16 vCPUs (AMD EPYC)."]}}